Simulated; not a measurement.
{"material": "amorphous Zr₃₅Si₃₃Ti₃₂ oxide", "family": "amorphous high-κ oxides", "design": {"base": "Ti", "second": "Zr", "second_percent": 35, "third": "Si", "third_percent": 33, "fourth": null, "fourth_percent": 0, "nitrogen": 0}, "nominal_atomic_percent": {"O": 66.67, "Si": 11.0, "Ti": 10.67, "Zr": 11.67}, "method": "The learned potential PET-MAD-S 1.6 cooled 6 melts of about 100 atoms (starting temperature 3800 to 4200 K) at 83 to 92 K/ps, with its pressure corrected to DFT's, to 45% of their starting temperature, and then to 300 K in a few ps. r²SCAN+rVV10 then relaxed each glass's atoms and volume at 0 K. Springs kept the hot anions from pairing. So fast a quench leaves more disorder than a real glass has, and the composition may really crystallise or unmix. VASP then calculated the cells in r²SCAN+rVV10 at one k-point, without spin. A cell counts as relaxed if no force is over 0.15 eV/Å. A learned potential proposes how the ions follow a strain or a field, and directions in which it slides are pinned. That can leave one cell's modulus a fifth too high. The moduli are Voigt's averages, an upper bound. Neighbours are counted within 1.32 times the cation's usual distance to its three nearest anions, and their means are over the cations. The mean bond length averages each kind of bond's median. The formation energy is from the elements' crystals and molecules, whose runs had their own cutoff and k-meshes, with no correction. The electrons' responses are plain r²SCAN's. The spectrum is of independent electrons on a finer mesh, with the empty bands raised by HSE06's shift. Tauc's line is fitted where α is 30,000 to 200,000 per cm, and no gap is given where it ends well below the cells' lowest transitions. The index is at 633 nm, from ε∞ in a finite field, with that spectrum's dispersion.", "check_against_measurements": {"summary": "Against measurements on dense films and bulk glasses of oxides and oxynitrides, this method's mean error, and its root-mean-square error in a change, were: density 1% low and 5% (45 cases); Young's modulus 18% low and 21% (29 cases); index 1% high and 3% (34 cases); dielectric constant κ 3% low and 37% (76 cases); Tauc gap 13% low and 23% (31 cases, and 1 with no value). Over amorphous materials of all sorts, they were 1% high and 2% for 50 bond lengths, and 1% high and 13% for 53 coordination numbers. No formation energy or thermal conductivity was compared.", "properties": {"density": {"bar": "met", "least_change_taken_as_resolved": "12%"}, "Young's modulus": {"bar": "missed, with an error in a change of 21% (23% among films), against a bar of 11% and 64% for predicting no change", "least_change_taken_as_resolved": "26%"}, "refractive index": {"bar": "missed, with an error in a change of 4.1% among films, against a bar of 3.5% and 19% for predicting no change", "least_change_taken_as_resolved": "7%"}, "dielectric constant κ": {"bar": "missed, with an error in a change of 37% (45% among films), against a bar of 15% and 90% for predicting no change", "least_change_taken_as_resolved": "57%"}, "Tauc gap": {"bar": "missed, with an error in a change of 23%, against a bar of 9% and 39% for predicting no change", "least_change_taken_as_resolved": "26%"}, "mean bond length": {"bar": "missed, with an error in a change of 2.7% among films, against a bar of 2% and 22% for predicting no change", "least_change_taken_as_resolved": "4%"}, "mean coordination number": {"bar": "missed, with an error in a change of 13% (15% among films), against a bar of 10% and 69% for predicting no change", "least_change_taken_as_resolved": "17%"}}}, "known_limit": "In the comparison with measurements, five of nine films with much La or Zr had a calculated κ of 1.6 to 1.8 times the measured one, though two of LaLuO₃ had a third too little. So a rise in κ that comes from adding either may not be real.", "density_g_per_cm3": {"mean": 3.864, "standard_error": 0.058, "cells": 6}, "youngs_modulus_gpa": {"mean": 100.647, "standard_error": 7.838, "cells": 6}, "refractive_index": {"mean": 2.007, "standard_error": 0.016, "cells": 4}, "static_dielectric_constant": {"mean": 14.334, "standard_error": 0.73, "cells": 4}, "tauc_gap_ev": {"mean": 4.329, "standard_error": 0.093, "cells": 4}, "mean_coordination": {"mean": 5.21, "standard_error": 0.056, "cells": 6}, "mean_bond_length_angstrom": {"mean": 1.931, "standard_error": 0.005, "cells": 6}, "formation_energy_ev_per_atom": {"mean": -3.279, "standard_error": 0.006, "cells": 6}, "reuss_lower_bound_on_youngs_modulus_gpa": 84.984, "neighbours": {"O": {"Si": {"number": 0.67, "median_distance_angstrom": 1.632}, "Ti": {"number": 0.828, "median_distance_angstrom": 1.91}, "Zr": {"number": 1.108, "median_distance_angstrom": 2.128}}, "Si": {"O": {"number": 4.061, "median_distance_angstrom": 1.632}}, "Ti": {"O": {"number": 5.172, "median_distance_angstrom": 1.91}}, "Zr": {"O": {"number": 6.329, "median_distance_angstrom": 2.128}}}, "spectrum": {"note": "Near and below the gap it includes the defect states that so fast a quench leaves.", "photon_energy_ev": [3.3, 3.8, 4.3, 4.8, 5.3, 5.8, 6.3, 6.8, 7.3], "epsilon_2": [0.0, 0.0, 0.028, 0.347, 1.215, 2.395, 3.093, 3.443, 3.914]}, "notes_on_the_results": {"remarks": ["HSE06's highest filled and lowest empty levels at Γ, which may be a defect's, lie 4.08, 4.54, 4.49, 4.43 eV apart in the cells. It puts the six levels on each side of the gap 1.23 eV further apart, on average, than r²SCAN does.", "Tauc's line is fitted to the cells' mean r²SCAN spectrum of independent electrons, raised by that much, where α is 30,000 to 200,000 cm⁻¹. α first reaches 10,000 cm⁻¹ at 4.55 eV and 100,000 cm⁻¹ at 5.20 eV.", "The cells' own indices are 2.043, 1.993, 1.970, 2.019, and those cells' mean density is 3.918 g/cm³."]}, "run_times": ["melt and quench on the learned potential PET-MAD-S 1.6 (with VASP's single points, to correct its pressure), 6 runs (96 to 102 atoms): 5,176 to 7,459 s each on 4 vCPUs (AMD EPYC, Intel Xeon).", "r²SCAN+rVV10 relaxation in VASP, 6 runs (96 to 102 atoms): 293 to 1,981 s each on 16 vCPUs (AMD EPYC, Intel Xeon).", "r²SCAN response to a field in VASP, 4 runs (96 to 102 atoms): 1,771 to 2,439 s each on 16 vCPUs (AMD EPYC, Intel Xeon).", "r²SCAN+rVV10 force constants in VASP, 4 runs (96 to 102 atoms): 723 to 1,022 s each on 16 vCPUs (AMD EPYC, Intel Xeon).", "r²SCAN+rVV10 elastic constants in VASP, 6 runs (96 to 102 atoms): 764 to 1,335 s each on 16 vCPUs (AMD EPYC).", "HSE06 levels in VASP, 4 runs (96 to 102 atoms): 257 to 330 s each on 16 vCPUs (AMD EPYC).", "r²SCAN optical spectrum in VASP, 4 runs (96 to 102 atoms): 712 to 1,220 s each on 16 vCPUs (AMD EPYC, Intel Xeon)."]}